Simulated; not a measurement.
{"formula": "FeNbO4", "space_group": "Pnc2", "property": "spontaneous polarisation and its reversal", "method": {"name": "r²SCAN+U (U = 2.5 eV on Fe), by the Berry phase along a path from a relaxed non-polar structure, at 0 K", "program": "The DFT code, with our own scripts for that structure, the path, the branch and the barrier", "known_error": "In our tests on 22 ferroelectric phases, the polarisation at 0 K was typically 28% from the one measured at finite temperature and usually too high, by half or more in all five with barriers under 5 meV per atom. At worst it was 6.6 times the measured one in SrBi₂Ta₂O₉ and 3.5 times in Sn₂P₂S₆, or 1.9 and 2.3 times other published values, which we took up only after seeing those misses. No measurement tests the barrier or the field."}, "notes": ["The polarisation by this route is the change from the reference, a non-polar structure halfway to the reversed crystal, on the one branch that the Berry phase follows over 7 points of a path from there to the crystal, which are interpolated and not relaxed. It is the charge that this route carries, and one that moves other atoms, or turns whole molecules, can give another size or the opposite sign.", "The reference was relaxed with its symmetry held, and is given with its own axes, origin and order of sites.", "The shifts of the crystal's sites run from the reference to the crystal, and are measured from the mean of the O atoms.", "The reference is the top of the path. Another route could be easier.", "Of four far references that were found, DFT was given only the two that a learned potential, PET-OMat, chose after relaxing each itself. No value here is the potential's.", "References were sought only in the crystal's primitive cell. An antipolar order that needs a larger cell wasn't tried, and could lie far lower, even below the crystal.", "The remaining notes are on the crystal's structure and ground state.", "In our tests on oxides, the gap in r²SCAN with a U missed measured ones by 0.5 eV on average, and was about as often too wide as too narrow.", "r²SCAN+U can choose the wrong magnetic order, or give one to a crystal that really has none."], "caution": "Some of these results are doubtful; see the notes after them.", "values": {"spontaneous_polarisation_μC_per_cm2": null, "switching_barrier_upper_bound_meV_per_atom": 76.1, "polar_well_depth_upper_bound_meV_per_atom": 76.1, "ideal_switching_field_upper_bound_MV_per_cm": null, "polarisation_by_this_route_μC_per_cm2": 1.9, "its_components_along_the_axes_μC_per_cm2": {"c": 1.9}, "quanta_between_branches_μC_per_cm2": {"c": 68.7}, "shifts_along_the_polarisation_Å": {"Fe": 0.47, "Nb": -0.33, "O1": 0.15, "O2": -0.15}, "reference_band_gap_eV": 2.12, "reference_energy_above_the_crystal_meV_per_atom": 76.1, "reference_structure": {"space_group": "Pban", "origin_choice": 2, "cell": {"a": 4.842, "b": 5.319, "c": 4.874}, "sites": [["Fe", "2a", 0.25, 0.25, 0], ["Nb", "2c", 0.75, 0.25, 0.5], ["O", "8m", 0.0047, 0.0862, 0.2576]]}}, "structure": {"cell": {"a": 4.978, "b": 4.686, "c": 5.634}, "sites": [["Fe", "2a", 0, 0, 0], ["Nb", "2b", 0.5, 0, 0.3589], ["O", "4c", 0.1803, 0.2245, 0.2795], ["O", "4c", 0.332, 0.7293, 0.5554]], "relaxed_in": "r²SCAN+U (U = 2.5 eV on Fe)", "starting_structure": "a calculated one from the Alexandria database"}, "ground_state": {"method": "r²SCAN+U", "program": "dft", "energy_above_hull_meV_per_atom": 12, "magnetic_order": "antiferromagnetic"}, "notes_on_the_results": {"notes": ["The polarisation is given as this route's and not as the crystal's, since the route carries so little charge for its barrier that a field is unlikely to drive it.", "No switching field is given, since the polarisation, as interpolated over 4 even steps, grows only slowly along part of the path, or falls there.", "The path has a gap at every point that was calculated.", "Another reference, in space group Pmma, lies 241 meV per atom above the crystal. Its unrelaxed path's barrier is 241 meV per atom. By that route the polarisation would be 70.6 μC/cm² along +c, since other atoms end in other places, and so more or less charge is carried across the crystal.", "Another reference, in space group P2/c, lies 254 meV per atom above the crystal. Its unrelaxed path's barrier is 254 meV per atom. By that route the polarisation would be 36.3 μC/cm² along +c, since other atoms end in other places, and so more or less charge is carried across the crystal.", "Another reference, in space group Pmna, lies 290 meV per atom above the crystal. Its unrelaxed path's barrier is 290 meV per atom. By that route the polarisation would be 139 μC/cm² along +c, since other atoms end in other places, and so more or less charge is carried across the crystal.", "Another reference, in space group Pmna, lies 290 meV per atom above the crystal. Its unrelaxed path's barrier is 290 meV per atom. By that route the polarisation would be 135 μC/cm² along −c, since other atoms end in other places, and so more or less charge is carried across the crystal.", "The search went on to far references, which take a large shear, or a shift of over 1.2 Å for some atom or 0.56 Å as a root mean square. Their paths' values are printed only for comparison, since a real crystal may well not switch by so long a route.", "A far one, in space group P2_1/c, lies 176 meV per atom above the crystal. Its unrelaxed path's barrier is 353 meV per atom, and it carries 1.9 μC/cm².", "A far one, in space group P4/nbm, lies 386 meV per atom above the crystal. Its unrelaxed path's barrier is 386 meV per atom, and it carries 70.6 μC/cm².", "The remaining notes are on the crystal's structure and ground state.", "The crystal lies 12 meV per atom above another structure of this formula, a measured one (COD 2002235) in space group P2/c."]}, "run_times": {"this_property": ["r²SCAN+U relaxation, 14 runs (12 atoms, spin-polarised): from 6 s (72 k-points, 2 steps) to 22 s (250 k-points, 2 steps) on 16 vCPUs, summing to 3.1 min.", "r²SCAN+U relaxation (12 atoms, 54 k-points, spin-polarised, 3 steps): 23 s on 4 vCPUs (Intel Xeon).", "r²SCAN+U single point, 4 runs (12 atoms, spin-polarised): from 10 s (256 k-points) to 14 s (320 k-points) on 16 vCPUs (AMD EPYC), summing to 48 s.", "r²SCAN+U single point (12 atoms, 300 k-points, spin-polarised): 47 s on 4 vCPUs (Intel Xeon).", "r²SCAN+U single point with band energies, 20 runs (12 atoms, spin-polarised): from 10 s (300 k-points, bands at 18 k-points) to 77 s (320 k-points, bands at 252 k-points) on 16 vCPUs, summing to 6.1 min.", "r²SCAN+U single point with band energies (12 atoms, 300 k-points, bands at 10 k-points, spin-polarised): 44 s on 4 vCPUs (Intel Xeon).", "r²SCAN+U single point with Berry-phase polarisation (12 atoms, 294 k-points, spin-polarised): 50 s on 4 vCPUs (Intel Xeon).", "r²SCAN+U single point with Berry-phase polarisation, 60 runs (12 atoms, spin-polarised): from 10 s to 41 s (both of those: 252 k-points) on 16 vCPUs, summing to 17 min.", "The learned potential PET-OMat, screening of polarisation-switching paths (12 atoms, 4 paths): 18 s on 4 vCPUs (Intel Xeon).", "Together these used 7.5 vCPU-hours."]}}